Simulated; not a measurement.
{"formula": "Na3USn2Se6", "space_group": "C2/m", "property": "magnetic ground state among collinear orders", "method": {"name": "r²SCAN+rVV10", "program": "dft", "known_error": "On compounds of Ce, Yb and the actinides in our tests, it told rightly whether a magnet has a net moment or is an antiferromagnet in 29 of 41, and gave moments to 30 of 43 that have no magnetic order. Its competing phases and elements may have used any of our builds. Put on one zero, their energies agreed within 0.13 meV per atom in nine of ten, but about one magnetic run in fifty ended in another state."}, "notes": ["The moments are spins alone, and a site's is that within a sphere whose radius is about 0.4 of its atom's shortest bond.", "A label such as Se1 counts that element's sites, in the structure's order.", "The values with spin–orbit coupling rest on a further run, with no atom moved and the spins started along c. All the others leave it out. A small change in an actinide's spin doesn't show that the coupling matters little.", "A partly filled 5f shell has several states in r²SCAN, and a calculation can end in one that is up to 0.1 eV per atom above the lowest, with another gap and another ranking of the magnetic orders.", "The moments on uranium are the spins alone, without the orbital moment, which opposes the spin and is usually as large or larger. The real moments on uranium, and their order, may be quite different, or they may vanish.", "r²SCAN puts the filled 5f levels of uranium too high and the empty ones too low, so the real gap may be much wider than r²SCAN's."], "caution": "Some of these results are doubtful; see the notes after them.", "values": {"magnetic_order": "antiferromagnetic", "kind_of_order_is_decided_in_this_method": true, "net_moment_μB_per_formula_unit": 0.0, "site_moments_μB": {"U": [1.42, -1.42], "Se1": [0.06, -0.06], "Se2": [0.05, -0.05]}, "with_spin_orbit": {"sizes_of_spin_moments_μB": {"U": 1.26}}, "without_it_on_the_same_k_points": {"sizes_of_spin_moments_μB": {"U": 1.42}}, "list_of_orders": [{"order": "the ground state's order (spins opposed in none of the U–U pairs at 7.12 Å and 2/3 at 7.35 Å)", "energy_meV_per_magnetic_atom": -6.4}, {"order": "spins opposed in all of the U–U pairs at 7.12 Å and 2/3 at 7.35 Å", "energy_meV_per_magnetic_atom": -6.3}, {"order": "spins opposed in all of the U–U pairs at 7.12 Å and none at 7.35 Å", "energy_meV_per_magnetic_atom": -1.6}, {"order": "parallel spins", "energy_meV_per_magnetic_atom": 0}]}, "structure": {"cell": {"a": 7.346, "b": 12.732, "c": 7.123, "beta": 110.23}, "sites": [["Na", "2a", 0, 0, 0], ["Na", "4g", 0, 0.3261, 0], ["U", "2d", 0, 0.5, 0.5], ["Sn", "4h", 0, 0.1652, 0.5], ["Se", "4i", 0.2655, 0, 0.7317], ["Se", "8j", 0.2343, 0.3436, 0.7337]], "relaxed_in": "r²SCAN+rVV10", "starting_structure": "a calculated one from the Alexandria database"}, "ground_state": {"method": "r²SCAN+rVV10", "program": "dft", "energy_above_hull_meV_per_atom": 4}, "notes_on_the_results": {"notes": ["By their coarse meshes of k-points, the list's energies can be several meV off.", "Spins are parallel out to 7.12 Å, and opposed in 2/3 of the U–U pairs at 7.35 Å and in all at 8.28 Å. The spins form alternating (110) layers, 6.1 Å apart. With its spins parallel, the net moment is 1.00 μB per formula unit, which counts the spin outside the spheres too.", "This is the lowest state found from seven collinear starts. The list's distances and energies, per U, are from rougher runs with fewer k-points, on the structure relaxed from parallel spins. With the full k-points, and relaxed only where that promised a gain, this state lies 5.5 meV per U below parallel spins. Relaxing this order promised next to no gain, so its structure is the one to which the parallel start relaxed. The list leaves out the state without moments, which lies at +693.", "The ground state's band edges weren't searched for again with spin–orbit coupling, so its gap with that may be too wide."]}}